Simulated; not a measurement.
{"formula": "Ce3AgS6", "space_group": "Cmc2_1", "property": "effective masses", "method": {"name": "r²SCAN without spin–orbit coupling or phonons, as the bare bands' conductivity masses, averaged over each edge's carriers at 300 K", "program": "The DFT code and BoltzTraP2 26.3.1"}, "notes": ["A carrier's mass is the harmonic mean over directions.", "The distance to the next band is the least at one k-point, among the states within 0.1 eV of the edge.", "The moments are held in their order, which a real crystal may have lost at 300 K. Another order, even of nearly the same energy, can halve or double a heavy mass.", "Values are capped at 50 mₑ. A heavier mass is only rough, and the interpolation's noise can make it far too light.", "Coordinates of k are in the reciprocal axes of the conventional cell.", "The remaining notes are on the crystal's structure and ground state.", "r²SCAN leaves the 4f electron of trivalent Ce at the Fermi level, which can make an insulator a metal. A partly filled 4f shell has several states in r²SCAN, and a calculation can end in one that is up to 0.1 eV per atom above the lowest.", "Beside the open 4f shell of trivalent Ce, Eu or Yb, the gap in r²SCAN usually opens at the 4f levels, and was 4 to 8 times too narrow in our tests on five oxides.", "r²SCAN can choose the wrong magnetic order, or give one to a crystal that really has none."], "caution": "Some of these results are doubtful; see the notes after them.", "structure": {"cell": {"a": 10.802, "b": 13.33, "c": 6.68}, "sites": [["Ag", "4a", 0, 0.1979, 0], ["Ce", "4a", 0, 0.3922, 0.3776], ["Ce", "8b", 0.1795, 0.1032, 0.4666], ["S", "4a", 0, 0.0267, 0.1772], ["S", "4a", 0, 0.2277, 0.631], ["S", "8b", 0.1596, 0.4716, 0.669], ["S", "8b", 0.1767, 0.273, 0.2084]], "relaxed_in": "r²SCAN", "starting_structure": "a calculated one from the Alexandria database"}, "values": {"electron_mass_mₑ": 34, "electron_masses_by_direction_mₑ": {"along a": 13, "along b": "over 50", "along c": "over 50"}, "electron_density_of_states_mass_mₑ": 20, "effective_density_of_conduction_states_at_300_K_per_cm3": 2.2e+21, "conduction_bottom_at": "zone-boundary point k = (0.5, 0.5, 0.5)", "distance_to_the_next_conduction_band_of_its_spin_eV": 0.11, "hole_mass_mₑ": "over 50", "hole_masses_by_direction_mₑ": {"along c": "over 50", "along a": "over 50", "along b": "over 50"}, "hole_density_of_states_mass_mₑ": 23, "effective_density_of_valence_states_at_300_K_per_cm3": 2.8e+21, "valence_top_at": "zone-boundary point k = (0, 1, 0)", "distance_to_the_next_valence_band_of_its_spin_eV": 0.44}, "ground_state": {"method": "r²SCAN", "program": "dft", "energy_above_hull_meV_per_atom": 17, "magnetic_order": "antiferromagnetic", "kind_of_order_is_decided_in_this_method": false}, "notes_on_the_results": {"notes": ["Electrons, whose edge lies at the zone-boundary point k = (0.5, 0.5, 0.5): 12.8 mₑ along a, 100 along b and 910 along c, with a harmonic mean of 33.7. Their density-of-states mass, with all bands and valleys, is 19.9 mₑ. At the edge's own wavevector, the next band of its spin lies 0.16 eV higher. Among the states within 0.1 eV of the edge, that vertical distance falls to about 0.11 eV.", "The valence band comes within 0.02 eV of its top at the zone-boundary point k = (0.5, 0.5, 0.5) too.", "Holes, whose edge lies at the zone-boundary point k = (0, 1, 0): 310 mₑ along c, 700 along a and 1500 along b, with a harmonic mean of 560. Their band comes within 0.02 eV of that edge at the zone-boundary point k = (0.5, 0.5, 0.5), where the gap counts as direct. Their density-of-states mass, with all bands and valleys, is 23.2 mₑ. At the edge's own wavevector, the next band of its spin lies 0.47 eV lower. Among the states within 0.1 eV of the edge, that vertical distance falls to about 0.44 eV.", "HSE06 puts the conduction bottom near k = (0.54, 0, 0), so the electrons' masses may differ from these.", "HSE06 puts the valence top at Γ, so the holes' masses may differ from these.", "The conduction band may be cerium's 4f, which r²SCAN misplaces.", "The remaining notes are on the crystal's structure and ground state.", "The magnetic order is undecided, since the lowest states are too close to rank with confidence."], "on_the_method": {"known_error": "We have no test on magnets or on bands as narrow as its electrons' and holes', whose masses depend strongly on the functional, and whose real carriers often hop as small polarons."}}, "run_times": {"this_property": ["r²SCAN single point with band energies, 4 runs (20 atoms, 90 k-points, spin-polarised): from 69 s (bands at 37 k-points) to 5.8 min (bands at 320 k-points) on 16 vCPUs (Intel Xeon), summing to 16 min.", "BoltzTraP2, band interpolation and Boltzmann transport (20 atoms, 34 bands, 171 irreducible k-points): 5 s on 4 vCPUs (AMD EPYC).", "Together these used 4.2 vCPU-hours."]}}